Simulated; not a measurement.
{"formula": "Cd4Te3Se", "space_group": "P-43m", "property": "band gap under pressure", "method": {"name": "r²SCAN+rVV10, from cells of slightly less and more volume with the shape and atoms relaxed, at 0 K", "program": "dft", "known_error": "In our tests of r²SCAN on nine mostly stiff crystals without moments, the gap's dE/d ln V was on average 1.0 eV from the measured one and its dE/dP 7 meV per GPa, though a soft crystal's error per GPa can be many times that."}, "notes": ["The slopes leave out spin–orbit coupling, which can change them.", "The remaining notes are on the crystal's structure and ground state.", "Without spin–orbit coupling, a narrow gap in r²SCAN+rVV10 of a compound of Sb, Te, Hg or Tl can be too wide as well as too narrow.", "With spin–orbit coupling a gap in r²SCAN+rVV10 is usually too narrow, so it needn't be nearer the real one than the gap without."], "structure": {"cell": {"a": 6.414}, "sites": [["Cd", "4e", 0.2409, 0.2409, 0.2409], ["Te", "3c", 0, 0.5, 0.5], ["Se", "1a", 0, 0, 0]], "relaxed_in": "r²SCAN+rVV10", "starting_structure": "an ordered model of a disordered alloy, made by putting other elements into a structure from the Materials Project or the Crystallography Open Database and relaxing it with the learned potential PET-OMat"}, "values": {"gap_slope_with_pressure_meV_per_GPa": 54.6, "gap_slope_with_log_volume_eV": -2.47, "least_direct_gap_slope_with_log_volume_eV": -2.47, "hydrostatic_bulk_modulus_GPa": 45.2}, "ground_state": {"method": "r²SCAN+rVV10", "program": "dft", "energy_above_hull_meV_per_atom": 11, "band_gap_eV": 1.02, "band_gap_with_spin_orbit_eV": 0.79, "magnetic_order": "none"}, "notes_on_the_results": {"notes": ["With 2% less and more volume (steps of 0.02 in ln V), and the shape and atoms relaxed, the pressure changes by +0.95 and −0.86 GPa, which is a bulk modulus of 45.2 GPa.", "The r²SCAN+rVV10 gap changes by +49 meV when squeezed and by −49 meV when stretched, so dE/d ln V is −2.47 eV and dE/dP is 54.6 meV per GPa.", "The gap stays direct, so the least direct gap has nearly the same slope."]}, "run_times": {"this_property": ["r²SCAN+rVV10 relaxation in a fixed cell, 3 runs (8 atoms, 128 k-points): from 17 s (1 step) to 24 s (2 steps) on 4 vCPUs (AMD EPYC), summing to 63 s.", "r²SCAN+rVV10 single point with band energies, 3 runs (8 atoms, bands at 26 k-points): from 14 s (32 k-points) to 17 s (5×5×5 k-mesh) on 4 vCPUs (AMD EPYC), summing to 46 s.", "Together these used 7.3 vCPU-minutes."]}}